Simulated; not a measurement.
{"material": "P6₂22 TaGe₂(0001) on P6₃/mmc Ti₃Al(0001)", "family": "joints between two conductors", "design": {"substrate": "Ti3Al", "film": "TaGe2", "fit": 1}, "method": "One abrupt interface between two stoichiometric slabs in vacuum, at 0 K, with the film strained to the substrate. Indices are on the axes of each space group's standard setting. Each crystal was relaxed beforehand in r²SCAN+rVV10 in VASP. The learned potential PET-MAD ranked its faces and endings, and with D3 chose the arrangement, and but for magnetic metals and some other magnets set the film's thinning and inner displacements and each slab's far face, which DFT holds as they are. r²SCAN+rVV10 in our DFT code (PAW, 480 eV, dipole correction) relaxed up to 6 Å on each side of the interface, and the same atoms of each slab alone, for up to three pairs of endings. The values are those of the pair with the highest work of separation less the cost of its two cuts, which is the potential's less what the bare slabs gain in DFT.", "check_against_measurements": {"summary": "The works were compared with published values for 30 pairs. The 6 pairs of solid elements, whose values rest on estimated surface energies, were 0.27 J/m² off (root mean square), but the 24 of a metal on a carbide, nitride or boride, mostly measured as liquid drops and then raised by 28% (the median by which the solid metals' calculated surface energies exceed their liquids' measured surface tensions), were 1.3 J/m² too high on average, and their differences hardly beat predicting none (1.15 against 1.26 J/m²). The work functions of 41 faces, nearly all of elements, were 0.31 eV off, and 0.11 eV too low on average. Works between other compounds, and the distance, are unchecked. About a fifth of the library was added after this comparison: most of its magnets, ordered alloys and semimetals, every crystal of over 24 atoms, and those with Pr, Nd or a noble gas.", "properties": {"work of separation": {"bar": "missed, with an error in a change of 1.18 J/m², against a bar of 0.45 and 1.44 for predicting no change", "least_change_taken_as_resolved": "1.45 J/m²"}, "contact potential": {"bar": "missed, with an error in a change of 0.41 eV, against a bar of 0.30 and 0.82 for predicting no change", "least_change_taken_as_resolved": "0.45 eV"}}}, "warnings": ["Nothing tests how far the two crystals would react in time, or whether this interface could be grown. Other faces, endings or oxygen contents can give very different values."], "substrate": {"formula": "Ti3Al", "space_group": "P6_3/mmc", "lattice_lengths_A": [5.74, 5.74, 4.624], "face": "(0001)", "cells_in_the_ending": 1, "outer_planes_before_relaxing": "Ti₃Al, Ti₃Al at 2.3 Å", "on_the_relaxed_bare_face": "each element's outermost atom lies at a depth of 0.0 Å for Al and 0.1 Å for Ti", "bare_work_function_eV": 4.35}, "film": {"formula": "TaGe2", "space_group": "P6_222", "lattice_lengths_A": [4.948, 4.948, 6.731], "face": "(0001)", "cells_in_the_ending": 1, "outer_planes_before_relaxing": "TaGe₂, TaGe₂ at 2.2 Å", "on_the_relaxed_bare_face": "each element's outermost atom lies at a depth of 0.0 Å for Ge and 0.4 Å for Ta", "note": "The lattice lengths are the unstrained crystal's, and the bare levels the strained film's.", "bare_work_function_eV": 4.49}, "fit": "4 cells of TaGe₂(0001) on 3 of Ti₃Al(0001), with [2-1-10] along [1-100], in 85.6 Å² and 132 atoms; the film is strained by +0.5% and +0.5% in the plane and +0.0% along its normal", "values": {"work_of_separation_J_per_m2": 4.59, "shortest_distance_across_A": 2.64, "contact_potential_eV": 0.14}, "standard_errors": {}, "definitions": {"work_of_separation_J_per_m2": "The energy to part the interface into two relaxed slabs, with the film still strained.", "shortest_distance_across_A": "The shortest distance between an atom of the substrate and one of the film.", "contact_potential_eV": "The film's work function less the substrate's, on the bare faces that join."}, "search": ["the learned potential PET-MAD, with D3's dispersion, relaxed 32 placings, and has a work of separation of 4.61 J/m² for this one", "Ti₃Al ends, before relaxing and in one cell of its face, in Ti₃Al, Ti₃Al at 2.3 Å", "TaGe₂ ends, before relaxing and in one cell of its face, in TaGe₂, TaGe₂ at 2.2 Å", "TaGe₂ is chiral, and the search may have laid it in either hand"], "other_endings": [], "bonding": "shortest distance across 2.64 Å (Ge–Ti, the film's atom first); contacts within 1.17 times their covalent radii and 0.7 Å of both atoms' shortest: Ge–Ti 21.0 per nm² at 2.64–2.79 Å, Ge–Al 4.7 per nm² at 2.72–2.81 Å, Ta–Al 3.5 per nm² at 2.85–2.88 Å, Ta–Ti 10.5 per nm² at 2.87–2.93 Å", "structure": {"cell_A": [[0.0, 9.943, 0.0], [-8.611, -4.971, 0.0], [0.0, 0.0, 35.84]], "symbols": "Ti Ti Ti Al Ti Ti Ti Al Ti Ti Ti Al Ti Ti Ti Al Ti Ti Ti Al Ti Ti Ti Al Ti Ti Ti Al Ti Ti Ti Al Ti Ti Ti Al Ti Ti Ti Al Ti Ti Ti Al Ti Ti Ti Al Ti Ti Ti Al Ti Ti Ti Al Ti Ti Ti Al Ta Ge Ge Ta Ge Ge Ta Ge Ge Ta Ge Ge Ta Ge Ge Ta Ge Ge Ta Ge Ge Ta Ge Ge Ta Ge Ge Ta Ge Ge Ta Ge Ge Ta Ge Ge Ta Ge Ge Ta Ge Ge Ta Ge Ge Ta Ge Ge Ta Ge Ge Ta Ge Ge Ta Ge Ge Ta Ge Ge Ta Ge Ge Ta Ge Ge Ta Ge Ge Ta Ge Ge", "substrate_atoms": 60, "positions_from_the_learned_potential_A": [[-4.22, 0.87, 6.65], [-2.87, 3.21, 6.64], [-1.53, 0.88, 6.64], [-5.74, 3.31, 6.54], [-4.32, 4.13, 8.87], [-5.74, 1.68, 8.87], [-7.15, 4.13, 8.87], [-2.87, 1.66, 8.93], [-4.28, 0.85, 11.21], [-2.87, 3.28, 11.21], [-1.46, 0.85, 11.21], [-5.74, 3.31, 11.21], [-4.33, 4.13, 13.49], [-5.71, 1.68, 13.49], [-7.13, 4.11, 13.54], [-2.86, 1.65, 13.52], [-4.25, 0.77, 15.83], [-2.83, 3.31, 15.74], [-1.44, 0.87, 15.88], [-5.66, 3.26, 15.75], [-7.09, 5.85, 6.65], [-5.74, -1.76, 6.64], [-4.4, 5.85, 6.64], [-0.0, 3.31, 6.54], [-7.2, -0.84, 8.87], [-8.61, -3.29, 8.87], [-1.41, 4.13, 8.87], [-5.74, -3.31, 8.93], [-7.15, 5.82, 11.21], [-5.74, -1.69, 11.21], [-4.34, 5.82, 11.21], [-0.0, 3.31, 11.21], [-7.2, -0.85, 13.49], [-0.01, 1.71, 13.55], [-1.41, 4.15, 13.49], [-5.74, -3.31, 13.54], [-7.18, -4.14, 15.79], [-5.82, -1.64, 15.86], [-4.33, 5.73, 15.85], [-0.01, 3.42, 15.75], [-1.35, 5.85, 6.65], [-0.0, 8.18, 6.64], [-7.27, 0.88, 6.64], [-2.87, 8.28, 6.54], [-1.45, 9.1, 8.87], [-2.87, 6.66, 8.87], [-4.28, -0.84, 8.87], [-8.61, 1.66, 8.93], [-1.41, 5.82, 11.21], [-8.61, 3.28, 11.21], [-7.21, 0.85, 11.21], [-2.87, 8.29, 11.21], [-1.46, -0.84, 13.55], [-2.87, 6.65, 13.5], [-4.29, -0.84, 13.5], [-0.0, 6.64, 13.52], [-1.46, 5.88, 15.84], [-8.58, 3.29, 15.87], [-7.15, 0.87, 15.75], [-2.93, -1.69, 15.75], [-4.23, 5.02, 29.04], [-5.62, -2.44, 29.3], [-2.85, 2.53, 29.29], [-6.39, -3.69, 26.98], [-3.48, 6.29, 26.96], [-4.99, 3.74, 26.97], [-4.23, -2.44, 24.74], [-2.79, 5.04, 24.75], [-5.68, 4.99, 24.75], [-4.23, 5.01, 22.51], [-5.66, -2.42, 22.51], [-2.8, 2.51, 22.49], [-6.39, -3.68, 20.31], [-3.48, 6.22, 20.27], [-4.99, 3.8, 20.27], [-4.29, -2.47, 18.14], [-2.81, 4.95, 17.94], [-5.75, 5.02, 17.96], [-4.23, 0.04, 29.04], [-5.62, 2.53, 29.3], [-2.85, 7.5, 29.29], [-6.39, 1.29, 26.98], [-3.48, 1.31, 26.96], [-4.99, -1.23, 26.97], [-4.23, 2.53, 24.74], [-2.79, 0.07, 24.75], [-5.68, 0.02, 24.75], [-4.23, 0.05, 22.5], [-5.66, 2.54, 22.5], [-2.8, 7.47, 22.5], [-6.37, 1.29, 20.26], [-3.47, 1.25, 20.25], [-5.0, -1.18, 20.27], [-4.27, 2.52, 18.12], [-2.79, -0.02, 17.96], [-5.71, 0.08, 17.95], [-8.54, 2.53, 29.04], [-1.32, 0.04, 29.3], [-7.15, 0.05, 29.29], [-2.08, -1.2, 26.98], [-7.78, 3.8, 26.96], [-0.68, 6.23, 26.97], [-8.54, -4.93, 24.74], [-7.09, 2.55, 24.75], [-1.37, 7.48, 24.75], [-8.54, 2.52, 22.52], [-1.37, 0.05, 22.51], [-7.1, 0.03, 22.5], [-2.08, -1.2, 20.27], [-7.77, 3.73, 20.31], [-0.68, 6.3, 20.26], [-8.57, -4.95, 18.22], [-7.1, 2.53, 17.94], [-1.39, 7.55, 17.96], [-8.54, -2.44, 29.04], [-1.32, 5.02, 29.3], [-7.15, 5.02, 29.29], [-2.08, 3.77, 26.98], [-7.78, -1.17, 26.96], [-0.68, 1.25, 26.97], [-8.54, 0.04, 24.74], [-7.09, -2.42, 24.75], [-1.37, 2.51, 24.75], [-8.54, -2.43, 22.52], [-1.36, 5.04, 22.5], [-7.1, 4.99, 22.52], [-2.07, 3.79, 20.26], [-7.77, -1.22, 20.27], [-0.69, 1.33, 20.31], [-8.56, 0.03, 18.12], [-7.15, -2.53, 17.96], [-1.35, 2.54, 17.95]], "relaxed_positions_A": [[-4.22, 0.87, 6.65], [-2.87, 3.21, 6.64], [-1.53, 0.88, 6.64], [-5.74, 3.31, 6.54], [-4.32, 4.13, 8.87], [-5.74, 1.68, 8.87], [-7.15, 4.13, 8.87], [-2.87, 1.66, 8.93], [-4.28, 0.85, 11.21], [-2.87, 3.28, 11.21], [-1.46, 0.85, 11.21], [-5.74, 3.31, 11.21], [-4.33, 4.14, 13.51], [-5.71, 1.68, 13.49], [-7.14, 4.1, 13.56], [-2.86, 1.65, 13.5], [-4.25, 0.79, 15.82], [-2.82, 3.3, 15.74], [-1.45, 0.86, 15.88], [-5.66, 3.26, 15.75], [-7.09, 5.85, 6.65], [-5.74, -1.76, 6.64], [-4.4, 5.85, 6.64], [-0.0, 3.31, 6.54], [-7.2, -0.84, 8.87], [-8.61, -3.29, 8.87], [-1.41, 4.13, 8.87], [-5.74, -3.31, 8.93], [-7.15, 5.82, 11.21], [-5.74, -1.69, 11.21], [-4.34, 5.82, 11.21], [0.0, 3.31, 11.21], [-7.19, -0.84, 13.5], [-0.03, 1.71, 13.57], [-1.4, 4.17, 13.49], [-5.74, -3.31, 13.52], [-7.19, -4.14, 15.81], [-5.83, -1.66, 15.88], [-4.35, 5.74, 15.86], [-0.01, 3.43, 15.76], [-1.35, 5.85, 6.65], [-0.0, 8.18, 6.64], [-7.27, 0.88, 6.64], [-2.87, 8.28, 6.54], [-1.45, 9.1, 8.87], [-2.87, 6.66, 8.87], [-4.28, -0.84, 8.87], [-8.61, 1.66, 8.93], [-1.41, 5.82, 11.21], [-8.61, 3.28, 11.21], [-7.21, 0.85, 11.21], [-2.87, 8.29, 11.21], [-1.47, -0.84, 13.58], [-2.88, 6.66, 13.51], [-4.29, -0.85, 13.51], [-0.01, 6.64, 13.5], [-1.46, 5.89, 15.85], [-8.6, 3.3, 15.88], [-7.16, 0.89, 15.74], [-2.95, -1.69, 15.77], [-4.22, 5.0, 29.11], [-5.61, -2.46, 29.37], [-2.83, 2.52, 29.36], [-6.37, -3.7, 27.05], [-3.46, 6.27, 27.03], [-4.97, 3.73, 27.04], [-4.22, -2.46, 24.81], [-2.77, 5.02, 24.82], [-5.66, 4.98, 24.82], [-4.22, 5.0, 22.57], [-5.65, -2.43, 22.58], [-2.77, 2.49, 22.56], [-6.36, -3.7, 20.36], [-3.45, 6.22, 20.32], [-4.98, 3.77, 20.32], [-4.28, -2.51, 18.18], [-2.8, 4.95, 17.97], [-5.75, 5.01, 17.99], [-4.22, 0.03, 29.11], [-5.61, 2.52, 29.37], [-2.83, 7.49, 29.36], [-6.37, 1.27, 27.05], [-3.46, 1.3, 27.03], [-4.97, -1.25, 27.04], [-4.22, 2.52, 24.81], [-2.77, 0.05, 24.82], [-5.66, 0.01, 24.82], [-4.22, 0.03, 22.56], [-5.65, 2.53, 22.57], [-2.77, 7.46, 22.57], [-6.36, 1.28, 20.31], [-3.45, 1.26, 20.31], [-4.99, -1.21, 20.32], [-4.26, 2.5, 18.16], [-2.79, -0.02, 17.99], [-5.7, 0.06, 17.97], [-8.52, 2.52, 29.11], [-1.3, 0.03, 29.37], [-7.14, 0.03, 29.36], [-2.07, -1.21, 27.05], [-7.77, 3.79, 27.03], [-0.67, 6.21, 27.04], [-8.52, -4.94, 24.81], [-7.08, 2.54, 24.82], [-1.36, 7.46, 24.82], [-8.53, 2.5, 22.58], [-1.36, 0.05, 22.58], [-7.08, 0.01, 22.56], [-2.06, -1.22, 20.32], [-7.75, 3.73, 20.36], [-0.66, 6.27, 20.31], [-8.57, -4.97, 18.24], [-7.08, 2.54, 17.97], [-1.38, 7.54, 18.0], [-8.52, -2.45, 29.11], [-1.3, 5.0, 29.37], [-7.14, 5.0, 29.36], [-2.07, 3.76, 27.05], [-7.77, -1.19, 27.03], [-0.67, 1.24, 27.04], [-8.52, 0.03, 24.81], [-7.08, -2.43, 24.82], [-1.36, 2.49, 24.82], [-8.52, -2.45, 22.57], [-1.35, 5.02, 22.56], [-7.08, 4.97, 22.58], [-2.05, 3.76, 20.31], [-7.75, -1.23, 20.32], [-0.68, 1.28, 20.36], [-8.55, -0.01, 18.16], [-7.14, -2.55, 18.0], [-1.33, 2.54, 17.97]], "largest_force_eV_per_A": 0.02}, "run_times": ["structure search with the learned potential PET-MAD and D3 (132 atoms): 151 s on 16 vCPUs (AMD EPYC).", "r²SCAN+rVV10 relaxation of a slab in our DFT code, 3 runs (60 to 132 atoms): 66 to 418 s each on 16 vCPUs (AMD EPYC, Intel Xeon).", "r²SCAN+rVV10 single point of a slab in our DFT code, 3 runs (60 to 132 atoms): 100 to 409 s each on 16 vCPUs (AMD EPYC, Intel Xeon)."]}